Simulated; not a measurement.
{"formula": "Cu2MgO4", "space_group": "I4_1/a", "property": "relaxed structure and formation energy", "method": {"name": "r²SCAN", "program": "dft", "known_error": "On oxides and halides in our tests, it missed measured formation enthalpies by 0.07 eV per atom and volumes by 1% on average. Its competing phases and elements may have used any of our builds. Put on one zero, their energies agreed within 0.13 meV per atom in nine of ten, but about one magnetic run in fifty ended in another state."}, "notes": ["The hull is built from a list of measured and predicted phases of these elements, in the same method. Most of those were relaxed by a learned potential and then loosely by DFT, which in a few left the potential's cell as it was.", "In our tests the cohesive energies of 22 transition metals missed by 0.4 eV per atom on average, and a compound carries its elements' errors in proportion.", "The formation energy is relative to fcc Cu, hcp Mg and O₂ molecules.", "The relaxed crystal is itself among the listed phases, one from the Materials Project.", "In our tests on oxides and fluorides of Cu or Ag that is beyond divalent, the gap in r²SCAN was typically 45 to 65% narrower than HSE06's, which may itself be too wide."], "caution": "Some of these results are doubtful; see the notes after them.", "values": {"formation_energy_eV_per_atom": -1.285, "energy_above_hull_meV_per_atom": 12, "cohesive_energy_eV_per_atom": 4.27, "band_gap_eV": 0.92, "gap_is_direct": false, "least_direct_gap_eV": 1.01, "density_g_per_cm3": 5.33, "volume_Å3_per_atom": 9.58, "magnetic_order": "none", "dimensions_of_bonding": 3, "is_polar": false, "nearest_neighbours_Å": {"Cu–O": 1.82, "Mg–O": 2.19}, "neighbours": {"Cu": "4 O (2 at 1.82 and 2 at 1.83 Å) and 2 Cu at 2.68 Å [CuO₄ square, angles 85 to 95°]", "Mg": "8 O (4 at 2.19 and 4 at 2.33 Å) [distorted MgO₈ triangular dodecahedron]", "O": "2 Cu at 1.82 and 1.83 Å (111° apart) and 2 Mg at 2.19 and 2.33 Å"}, "shortest_distances_of_other_pairs_Å": {"Cu–Mg": 3.22, "Mg–Mg": 3.55}, "lowest_mixture_of_other_formulas": [{"formula": "Cu3O4", "space_group": "P2_1/c", "share_of_atoms": 0.667, "formation_energy_eV_per_atom": -0.668, "structure_is_by_analogy": true}, {"formula": "MgO", "space_group": "Fm-3m", "share_of_atoms": 0.286, "formation_energy_eV_per_atom": -2.973, "structure_is_from": "the Materials Project"}, {"formula": "O2", "space_group": "C2/m", "share_of_atoms": 0.048, "formation_energy_eV_per_atom": -0.028, "structure_is_from": "the Materials Project"}], "energy_above_that_mixture_meV_per_atom": 12}, "structure": {"origin_choice": 2, "cell": {"a": 5.368, "c": 9.313}, "sites": [["Cu", "8c", 0, 0, 0], ["Mg", "4b", 0, 0.25, 0.625], ["O", "16f", 0.1569, 0.0468, 0.8272]], "relaxed_in": "r²SCAN", "before_relaxation": {"source": "a calculated one from the Materials Project", "space_group": "I4_1/a", "origin_choice": 2, "cell": {"a": 5.824, "c": 8.65}, "sites": [["Cu", "8c", 0, 0, 0], ["Mg", "4b", 0, 0.25, 0.625], ["O", "16f", 0.0986, 0.0208, 0.7942]]}}, "notes_on_the_results": {"notes": ["DFT reaches this structure both by itself and after a learned potential has taken the relaxation's first steps. No distortion of lower symmetry was looked for, except any that an order of spins or orbitals brings, so the crystal may be unstable against one.", "The crystal's relaxation moved far from the starting structure.", "Through its 4 O, Cu shares edges with 2 Mg, and corners with 4 Cu (Cu–O–Cu 111°) and 4 Mg. Through its 8 O, Mg shares edges with 4 Cu and 4 Mg, and corners with 8 Cu.", "Another structure of this formula, one from the Materials Project in space group Pbcm, lies 1 meV per atom above the crystal, which counts as a tie, and its volume is about 2% larger.", "No lower state came from starting with parallel or opposed spins.", "The band gap is indirect, from a point near k = (0.16, 0.48, 0) to Γ. The least direct gap lies at Γ. Here k is in the reciprocal axes of the conventional cell."]}, "run_times": {"relaxation_and_ground_state": ["The learned potential PET-MAD, first guess at the structure, which DFT may not use (14 atoms): 13 s on 4 vCPUs (AMD EPYC).", "r²SCAN single point, 6 runs (14 atoms): from 5 s (5×5×5 k-mesh, light settings) to 9 s (300 k-points) on 4 vCPUs (AMD EPYC), summing to 44 s.", "r²SCAN single point (14 atoms, 5×5×5 k-mesh, spin-polarised, light settings): 8 s on 16 vCPUs (AMD EPYC).", "r²SCAN relaxation (14 atoms, 128 k-points, 6 steps): 18 s on 16 vCPUs (Intel Xeon).", "r²SCAN relaxation, 2 runs (14 atoms): 3 s (75 k-points, 2 steps) and 7 s (4×4×4 k-mesh, 8 steps) on 4 vCPUs (AMD EPYC).", "r²SCAN single point with band energies (14 atoms, 6×6×6 k-mesh, bands at 126 k-points): 8 s on 16 vCPUs (Intel Xeon).", "r²SCAN single point with band energies, 2 runs (14 atoms, 6×6×6 k-mesh): 6 s (bands at 15 k-points) and 7 s (bands at 13 k-points) on 4 vCPUs (AMD EPYC).", "Together these used 14 vCPU-minutes."]}}